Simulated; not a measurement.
{"formula": "Ca2CrO4Cl", "space_group": "Pbcm", "property": "effective masses", "method": {"name": "r²SCAN+U without spin–orbit coupling or phonons, as the bare bands' conductivity masses, averaged over each edge's carriers at 300 K", "program": "The DFT code and BoltzTraP2 26.3.1"}, "notes": ["A carrier's mass is the harmonic mean over directions.", "The distance to the next band is the least at one k-point, among the states within 0.1 eV of the edge.", "A density-of-states mass is that of one band with both spins which would hold as many carriers.", "The moments are held in their order, which a real crystal may have lost at 300 K. Another order, even of nearly the same energy, can halve or double a heavy mass.", "These masses can depend strongly on the U, and with the same U two codes differed by a quarter in one of our tests. Real carriers in such a crystal may hop as small polarons, which are left out.", "Coordinates of k are in the reciprocal axes of the conventional cell.", "The remaining notes are on the crystal's structure and ground state.", "r²SCAN+U can choose the wrong magnetic order, or give one to a crystal that really has none."], "caution": "Some of these results are doubtful; see the notes after them.", "structure": {"cell": {"a": 6.238, "b": 7.099, "c": 10.962}, "sites": [["Ca", "4c", 0.1192, 0.25, 0], ["Ca", "4d", 0.3602, 0.5294, 0.25], ["Cr", "4c", 0.6227, 0.25, 0], ["Cl", "4d", 0.0254, 0.8261, 0.25], ["O", "8e", 0.2104, 0.5693, 0.0333], ["O", "8e", 0.4565, 0.2368, 0.6227]], "relaxed_in": "r²SCAN+U (U = 1 eV on Cr)", "starting_structure": "a measured one from the Crystallography Open Database"}, "values": {"electron_mass_mₑ": 3.6, "electron_masses_by_direction_mₑ": {"along c": 2.7, "along b": 2.7, "along a": 13}, "electron_density_of_states_mass_mₑ": 2.4, "effective_density_of_conduction_states_at_300_K_per_cm3": 9.3e+19, "conduction_bottom_at": "zone-boundary point k = (0.5, 0, 0)", "distance_to_the_next_conduction_band_of_its_spin_eV": 0.02, "distance_to_the_conduction_bottom_of_the_other_spin_eV": 0.88, "hole_mass_mₑ": 22, "hole_masses_by_direction_mₑ": {"along b": 15, "along c": 28, "along a": 31}, "hole_density_of_states_mass_mₑ": 11, "effective_density_of_valence_states_at_300_K_per_cm3": 9.2e+20, "valence_top_at": "Γ", "distance_to_the_next_valence_band_of_its_spin_eV": 0.0, "distance_to_the_valence_top_of_the_other_spin_eV": 1.71}, "ground_state": {"method": "r²SCAN+U", "program": "dft", "energy_above_hull_meV_per_atom": 0, "magnetic_order": "ferromagnetic", "kind_of_order_is_decided_in_this_method": false}, "notes_on_the_results": {"notes": ["The gap of these bands, 0.55 eV, is well under HSE06's, 2.29, but HSE06 can overstate the gaps of such compounds, so either may be the nearer.", "The real crystal may be a metal, without these band edges.", "The remaining notes are on the crystal's structure and ground state.", "The magnetic order is undecided, since the lowest states are too close to rank with confidence.", "The gap depends on the order: in r²SCAN+U and on the same k-points, another state, with opposed spins and no net moment, has a gap that is 0.06 eV wider.", "In our tests on oxides of tetravalent or pentavalent Cr, so narrow a gap in r²SCAN with a U was typically a quarter of HSE06's. So it may be several times too narrow, though the only one that we could set against measurement was too wide."], "on_the_method": {"known_error": "We have no test on magnets or on bands as narrow as its electrons' and holes', whose masses depend strongly on the functional and the U, and whose real carriers often hop as small polarons."}}, "run_times": {"this_property": ["r²SCAN+U single point with band energies, 5 runs (32 atoms, 100 k-points, spin-polarised): from 40 s (bands at 30 k-points) to 2.4 min (bands at 320 k-points) on 16 vCPUs (AMD EPYC), summing to 8.5 min.", "BoltzTraP2, band interpolation and Boltzmann transport (32 atoms, 8 bands, 293 irreducible k-points): 4 s on 4 vCPUs (AMD EPYC).", "Together these used 2.3 vCPU-hours."]}}